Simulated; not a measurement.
{"formula": "La2NiIr3Si4", "space_group": "P-4m2", "property": "electric field gradients and quadrupole couplings", "method": {"name": "r²SCAN", "program": "our DFT code", "known_error": "These runs use our DFT code's usual PAW data, as the ground state did."}, "notes": ["The gradients are for atoms at rest. Vzz is the tensor's principal value of largest size. A coupling is the size of eQVzz/h, for the isotope's tabulated quadrupole moment Q (Stone, IAEA, INDC(NDS)-0833, 2021). A site's number counts its element's sites in the structure's order.", "Spin–orbit coupling is left out, which can move the gradients at and beside Ir. In our tests it moved some heavy elements' by next to nothing, and Bi's in Bi₂Se₃ by over half.", "The gradients are those of the magnetic state, whose order, uneven filling of the orbitals or slight distortion can give a site a gradient or an asymmetry that the structure's symmetry forbids. Where it makes a site's atoms differ, the largest is given. An NQR line leaves out the hyperfine field of that order, which would split it."], "caution": "Some of these results are doubtful; see the notes after them.", "values": {"sites": {"La": {"Vzz_1e21_V_per_m2": 7.53, "asymmetry": 0.42, "isotope": "139La", "quadrupole_coupling_size_MHz": 37.5, "highest_NQR_line_MHz": 7.89}, "Ni": {"Vzz_1e21_V_per_m2": -3.92, "asymmetry": 0.0, "isotope": "61Ni", "quadrupole_coupling_size_MHz": 15.4, "highest_NQR_line_MHz": 7.68}, "Ir1": {"Vzz_1e21_V_per_m2": -0.85, "asymmetry": 0.0, "Vzz_axis": "along c", "isotope": "191Ir", "quadrupole_coupling_size_MHz": 16.7, "highest_NQR_line_MHz": 8.35}, "Ir2": {"Vzz_1e21_V_per_m2": 3.5, "asymmetry": 0.32, "Vzz_axis": "at right angles to c", "isotope": "191Ir", "quadrupole_coupling_size_MHz": 69.0, "highest_NQR_line_MHz": 35.1}, "Si1": {"Vzz_1e21_V_per_m2": -2.4, "asymmetry": 0.0}, "Si2": {"Vzz_1e21_V_per_m2": -2.5, "asymmetry": 0.0}, "Si3": {"Vzz_1e21_V_per_m2": 1.48, "asymmetry": 0.35}}}, "structure": {"cell": {"a": 4.192, "c": 9.909}, "sites": [["La", "2g", 0, 0.5, 0.2528], ["Ni", "1a", 0, 0, 0], ["Ir", "1b", 0.5, 0.5, 0], ["Ir", "2g", 0, 0.5, 0.6268], ["Si", "1c", 0.5, 0.5, 0.5], ["Si", "1d", 0, 0, 0.5], ["Si", "2g", 0, 0.5, 0.8748]], "relaxed_in": "r²SCAN", "starting_structure": "a calculated one from the Alexandria database"}, "ground_state": {"method": "r²SCAN", "program": "our DFT code", "energy_above_hull_meV_per_atom": 53, "magnetic_order": "antiferromagnetic", "kind_of_order_is_decided_in_this_method": false}, "notes_on_the_results": {"notes": ["At Ir1, a coarser mesh of k-points changes the gradient by 9%.", "At Ir2, a coarser mesh of k-points changes the gradient by 6%.", "By Löwdin's projections in our DFT code, Ir1's d orbitals hold 8.10 electrons, and dxy + dx²−y² − (dxz + dyz)/2 − dz² is −0.18, with z along the axis of Vzz; Ir2's d orbitals hold 8.10 electrons, and dxy + dx²−y² − (dxz + dyz)/2 − dz² is +0.02, with z along the axis of Vzz. These counts move charge from anions to cations, so they compare only between sites with like neighbours, and to about 0.03 electron. A positive imbalance makes Vzz more positive, but uneven p orbitals, which aren't counted, often outweigh it.", "The gradient at Ir1 and Ir2 is less sure than the known error says.", "The gradient at Ni is less sure than the known error says. In our repeats of gradients over 0.3 × 10²¹ V/m² that passed our other checks, our DFT code's and VASP's sizes differed by over a quarter at 17 of 48 sites of Ni, against 4% of the sites of most other elements.", "At La, Ni, Si1, Si2 and Si3, a coarser mesh of k-points may change the gradient by up to a quarter, or by 0.04 × 10²¹ V/m² where it is small.", "The remaining notes are on the crystal's structure and ground state.", "The magnetic order is undecided, since the lowest states are too close to rank with confidence. DFT often gives a metal weak moments that the real one lacks, so this one's may not be real."]}, "run_times": {"this_property": ["Our DFT code, r²SCAN single point with electric field gradients (20 atoms, 576 k-points, spin-polarised): 6.2 min on 16 vCPUs (Intel Xeon).", "Our DFT code, r²SCAN single point with electric field gradients on a coarser k-mesh as a check (20 atoms, 288 k-points, spin-polarised): 3.6 min on 4 vCPUs (Intel Xeon).", "Our DFT code, r²SCAN single point (20 atoms, 288 k-points, spin-polarised): 71 s on 16 vCPUs (AMD EPYC).", "Together these used 2.2 vCPU-hours."]}}